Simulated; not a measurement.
{"formula": "AgGaPoSe", "space_group": "I2_12_12_1", "property": "refractive index and optical absorption", "method": {"name": "r²SCAN+rVV10 by independent particles, moved to HSE06's gap, without excitons, local fields, phonons or spin–orbit coupling", "program": "dft", "known_error": "In our test on PbTe, whose gap spin–orbit coupling nearly closes, this method falsely made it a solar cell of 28% efficiency."}, "notes": ["The onsets share the error of HSE06's gap. We have no test against measurement on compounds of Po or At, and in our tests on 56 of Tl, Pb or Bi, HSE06 without spin–orbit coupling missed the measured gap by 0.5 eV on average, and was usually too wide.", "The remaining notes are on the crystal's structure and ground state.", "Nearly all the compounds of Po from which the hull is built are copies of like elements' compounds, so a missing competing phase is likelier than usual.", "Without spin–orbit coupling, the gap in r²SCAN+rVV10 of a compound of Pb, Bi or Po can be far wider than the real one, as it is in PbTe and Bi₂Te₃.", "With spin–orbit coupling a gap in r²SCAN+rVV10 is usually too narrow, so it needn't be nearer the real one than the gap without."], "caution": "Some of these results are doubtful; see the notes after them.", "structure": {"cell": {"a": 5.981, "b": 6.476, "c": 11.697}, "sites": [["Ag", "4c", 0, 0.25, 0.0874], ["Ga", "4c", 0, 0.25, 0.6224], ["Po", "4a", 0.7581, 0, 0.25], ["Se", "4b", 0.25, 0.9535, 0]], "relaxed_in": "r²SCAN+rVV10", "starting_structure": "a guess, made by putting other elements into another crystal's structure, with its cell estimated from like compounds, by learned potentials and a fit to DFT's volumes"}, "values": {"refractive_index_at_long_wavelengths": 3.21, "electronic_permittivity": 10.3, "refractive_index_at_589_nm": 3.92, "refractive_index_at_589_nm_by_polarisation": {"along a": 3.9, "along b": 4.0, "along c": 3.85}, "birefringence_at_long_wavelengths": 0.033, "birefringence_at_589_nm": 0.159, "abbe_number": null, "onset_of_direct_absorption_at_1_per_μm_eV": 0.76, "onset_above_band_gap_eV": 0.06, "onset_of_direct_absorption_at_10_per_μm_eV": 2.07, "direct_absorption_at_589_nm_per_μm": 11, "efficiency_of_an_ideal_solar_cell_0.5_μm_thick_by_direct_absorption_percent": 22.0}, "ground_state": {"method": "r²SCAN+rVV10", "program": "dft", "energy_above_hull_meV_per_atom": 63, "magnetic_order": "none"}, "notes_on_the_results": {"notes": ["Spin–orbit coupling takes much of HSE06's gap, so this spectrum, which lacks it, may be far from the real one.", "Every transition is moved up by 0.39 eV, which makes the least direct gap 0.71 eV, as in HSE06. That is also its band gap.", "The transition across r²SCAN+rVV10's least direct gap, at Γ, is allowed: its Kane energy 2|p|²/m is 6.80 eV, as a mean over polarisations (11 along a, 0.00 along b and 9.7 along c). That is summed over the 2 transitions within about 0.03 eV of the lowest.", "Some polarisation reaches 1 per μm at 0.73 eV, and at 1.01 eV all of them do, a spread of 0.28 eV. By axis, it is first reached at 0.73 eV along a, 1.01 eV along b and 0.74 eV along c.", "Up to 8 eV, the mean ε₂, smoothed by 0.1 eV, has peaks of 10 at 2.4 eV and 9.8 at 4.6 eV.", "Light of 589 nm lies above the direct gap, so the index there is the real part of a complex one, which we haven't tested and which can change fast with the wavelength. The mean index doesn't rise from 656 nm to 486, where it is 3.61 and 3.32, so it has no Abbe number.", "Sunlight (AM1.5G) offers 60.4 mA/cm² above the band gap of 0.71 eV, of which a film 500 nm thick on a mirror, with no reflection at its front, absorbs 55.9. With only the radiative loss of a perfect absorber with that gap, a film's efficiency would be 22.0%. That is as uncertain as the absorption near the edge.", "The shift exceeds the gap that it corrects, so the strength of the absorption near the edge is uncertain. If p, d or f levels of Po form a band edge, spin–orbit coupling mixes them, which can shrink the spread between polarisations.", "Spin–orbit coupling, which is left out, narrows the least direct gap by 0.52 eV, and may move the onsets by as much. A solar cell's efficiency could be far from this one.", "Spin–orbit coupling may invert these bands, which would make this spectrum's edge false."]}, "run_times": {"this_property": ["HSE06 single point with band energies (8 atoms, 75 k-points, bands at 5 k-points): 69 s on 16 vCPUs (Intel Xeon).", "HSE06 single point (8 atoms, 75 k-points): 69 s on 16 vCPUs (Intel Xeon).", "r²SCAN+rVV10 single point with independent-particle optics, 2 runs (8 atoms, 147 k-points): 62 s (1 k-point for the optics, 11 empty bands) and 23 min (41 empty bands, k·p interpolation between the k-points) on 4 vCPUs (Intel Xeon).", "Together these used 2.2 vCPU-hours."]}}